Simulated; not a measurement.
{"formula": "Y6RhAs2", "space_group": "P-62m", "property": "magnetic ground state among collinear orders", "method": {"name": "r²SCAN+rVV10", "program": "dft", "known_error": "On metals with no moment on V to Ni or in an f shell in our tests, it told rightly whether a magnet has a net moment or is an antiferromagnet in 4 of 7, gave moments to 7 of 18 that have no magnetic order, and made weak magnets' moments several times too large. Its competing phases and elements may have used any of our builds. Put on one zero, their energies agreed within 0.13 meV per atom in nine of ten, but about one magnetic run in fifty ended in another state."}, "notes": ["The moments are spins alone, and a site's is that within a sphere whose radius is about 0.4 of its atom's shortest bond.", "A label such as Y1 counts that element's sites, in the structure's order.", "The polarisation is averaged over about 0.1 eV.", "r²SCAN+rVV10 can give a metal moments that are too large, or that the real one lacks, and can choose the wrong order."], "caution": "Some of these results are doubtful; see the notes after them.", "values": {"magnetic_order": "ferromagnetic", "kind_of_order_is_decided_in_this_method": true, "net_moment_μB_per_formula_unit": 3.67, "magnetisation_T": 0.19, "site_moments_μB": {"Y1": 0.34, "Y2": 0.17, "Rh": 0.14}, "spin_polarisation_at_fermi_level_percent": 35, "list_of_orders": [{"order": "parallel spins", "energy_meV_per_magnetic_atom": 0}, {"order": "parallel spins (0.3 μB on only half of the Y)", "energy_meV_per_magnetic_atom": 26}, {"order": "spins opposed in all of the Y1–Y2 pairs at 7.30 Å (0.2 μB on only 1/3 of the Y)", "energy_meV_per_magnetic_atom": 51}, {"order": "no moments", "energy_meV_per_magnetic_atom": 106}]}, "structure": {"cell": {"a": 7.964, "c": 4.063}, "sites": [["Y", "3f", 0.4096, 0, 0], ["Y", "3g", 0.7509, 0, 0.5], ["Rh", "1a", 0, 0, 0], ["As", "2d", "1/3", "2/3", 0.5]], "relaxed_in": "r²SCAN+rVV10", "starting_structure": "a calculated one from the Alexandria database"}, "ground_state": {"method": "r²SCAN+rVV10", "program": "dft", "energy_above_hull_meV_per_atom": 86}, "notes_on_the_results": {"notes": ["By their coarse meshes of k-points, the list's energies can be several meV off.", "This is the lowest state found from eight collinear starts. The list's distances and energies, per magnetic atom, are from rougher runs with fewer k-points, on the structure relaxed from parallel spins. With the two compared states relaxed and with the full k-points, the best other state lies 50 meV per magnetic atom higher. Most of the moment lies outside the spheres of the atoms that count as magnetic, so these energies aren't couplings between those atoms' spins. The atoms that count as magnetic here are half of the Y."]}}